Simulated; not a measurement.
{"step": "AlI3* → AlI2* + I*", "face": "Mo(111)", "about": "Part of a network of reactions for the thermal atomic layer deposition of Mo on itself. The slab was cut from the crystal at rev-vdW-DF2's lattice (a = 3.149 Å), and is 9.7 Å thick, with its lowest 50% of atoms held. In rev-vdW-DF2 its surface energy is 8% above that of the lowest face that was tried, (110). In rev-vdW-DF2's tests of this slab with Cl, CO and an adatom, a finer k-mesh than the energies' moved an energy of adsorption by up to 0.03 eV (1.5%), a wider cell (where the site was the same) by 0.010 eV (0.6%), and more held layers by 0.06 eV (3.7%), where the percentages are of those energies' mean size.", "method": "Plane-wave PAW DFT in our DFT code. rev-vdW-DF2 made the structures and vibrations, from starts that learned potentials proposed, and r²SCAN+rVV10, optB88-vdW and RPBE are single points on those structures. optB88-vdW is close kin to rev-vdW-DF2, so their agreement shows little, and RPBE has no dispersion, so it binds large fragments too weakly. A star marks what is adsorbed. Each fragment is alone in its cell on a clean face, where a film that grows is crowded and rough. Energies are electronic, with no zero-point energy unless they say so. The slab is Mo84, with its lowest 42 atoms held, in a cell of 1.20 nm² by 25 Å, with a dipole correction. Its k-mesh is 2×2 shifted for structures and 3×3 shifted for energies, which are extrapolated from a Gaussian smearing of 0.2 eV. Each energy had a search for lower electronic states. rev-vdW-DF2's also tested for a magnet, and the other methods have spin only where it found one. Wavenumbers are with the slab held still, so by the reduced mass the stretch of a bond to one of its atoms is too low, by up to about half where that atom is much the lighter. Reactants and products are each at their lowest found, and apart, from runs that aren't among those timed here. For a metal complex that any cycle doses, a whole silane, H2, O2, O3 and N2O, that is only among the forms in which it lands from the gas. Free molecules and solids were relaxed in rev-vdW-DF2 too, in cells and meshes of their own, and each method has one cutoff for them and the slab. Atoms count as bonded within 1.22 times the sum of their covalent radii plus 0.1 Å, and hollows of different stacking aren't told apart.", "search": "The learned potential PET-MAD began 18 scans and 40 guesses with the bonds half made, and refined the lowest, which it also tried at 24 other places. Another learned potential climbed from 32 copies of the lowest tops. DFT tried 1 of the lowest paths, and a lower one may exist. Moves between sites and conformers are taken to be faster than the step. One calculator jumped between all these structures, which is the likely cause of any warning on its trajectory's energy.", "known_errors": ["Against 15 barriers of small molecules on Ru, Rh, Ir and NiAl, derived from measurements (three are those of functionals that match molecular beams, one of them RPBE), the mean absolute error was 0.41 eV (46% of the mean size) in rev-vdW-DF2, 0.50 (55%) in r²SCAN+rVV10, 0.35 (39%) in optB88-vdW and 0.16 (18%) in RPBE. On average rev-vdW-DF2 put the 7 from the gas 0.56 eV (77%) too low, the 5 splittings on the surface 0.29 eV (31%) too low and the 3 recombinations 0.28 eV (22%) too high. In rev-vdW-DF2, 29 differences between them of over 0.2 eV (0.87 on average) were 58% off, and 86% had the right sign. So rev-vdW-DF2 missed our pass mark (0.2 eV and 25%, with differences under 50% off and 85% right in sign). RPBE met it. Trends between faces are barely tested. No measured case had a halogen, a precursor or a large ligand, or was on Mo or a silicide.", "In all 26 whole reactions that were checked against tabulated enthalpies (of metal halides, carbonyls and RuO₄), all four methods put the way from the gaseous precursor to the film too far uphill, by a mean 1.6 to 1.9 eV a molecule (47% to 57% of the mean size). Their spread doesn't show this error, and how it's shared among the steps is unknown.", "A random 162 steps were searched again on PET-MAD alone, about three times as hard and from another seed. In rev-vdW-DF2 its top was over 0.1 eV lower (about 14% of a typical barrier) in 24, and that much higher in 11. Only 10 of the lower ones were converged saddles that lead to the products, and those were at most 0.5 eV lower.", "As a test of the program alone, VASP made r²SCAN+rVV10 single points on the same structures for 1099 steps of smaller fragments without spin. Its barriers differed from our DFT code's by a mean 0.004 eV (0.6% of their mean size), and by at most 0.03."], "outcome": "The top is a saddle that was converged on DFT's forces, with a negative curvature along its mode. DFT relaxations from its two sides gave the structures before and after it. Those could stop at 0.05 eV/Å, so either may be a shelf and no true minimum.", "top_above_the_reactants_eV": {"rev-vdW-DF2": 0.06, "r²SCAN+rVV10": 0.07, "optB88-vdW": 0.04, "RPBE": 0.05, "range": "0.03 eV, of values near zero (0.03 eV without RPBE)"}, "top_above_the_free_molecule_eV": {"rev-vdW-DF2": -4.58, "r²SCAN+rVV10": -5.02, "optB88-vdW": -4.52, "RPBE": -3.32, "range": "1.70 eV, 39% of their mean size (0.50 eV without RPBE)", "signs": "agree"}, "reaction_energy_eV": {"rev-vdW-DF2": -0.62, "r²SCAN+rVV10": -0.71, "optB88-vdW": -0.61, "RPBE": -0.59, "range": "0.12 eV, 19% of their mean size (0.10 eV without RPBE)", "signs": "agree"}, "rates": {"about": "By transition-state theory, at kT/h over the highest in free energy of the top and the two sides, with no tunnelling, diffusion or count of equivalent paths. Where two fragments meet, a constant is per site, and is to be multiplied by both coverages. The adsorbate's atoms vibrate harmonically on a rigid slab, with imaginary modes and those under 50 cm⁻¹ raised to that, which understates the entropy of what is loosely bound.", "°C": [200, 300, 400], "forward": {"rev-vdW-DF2_zero_point_change_to_the_top_eV": 0.0, "rev-vdW-DF2_prefactor_over_the_top_at_300_°C_per_s": "1.5e+12", "log10_rate_constant_per_s": {"rev-vdW-DF2": [11.5, 11.6, 11.7], "r²SCAN+rVV10": [11.4, 11.5, 11.6], "optB88-vdW": [11.7, 11.8, 11.9], "RPBE": [11.6, 11.7, 11.8], "range": [0.3, 0.3, 0.3], "range_without_RPBE": [0.3, 0.3, 0.3]}}, "backward": {"rev-vdW-DF2_zero_point_change_to_the_top_eV": 0.0, "rev-vdW-DF2_prefactor_over_the_top_at_300_°C_per_s": "1.2e+12", "log10_rate_constant_per_s": {"rev-vdW-DF2": [4.8, 6.0, 6.9], "r²SCAN+rVV10": [3.7, 5.1, 6.2], "optB88-vdW": [5.2, 6.4, 7.2], "RPBE": [5.2, 6.4, 7.3], "range": [1.5, 1.3, 1.1], "range_without_RPBE": [1.5, 1.3, 1.0]}}, "from_the_gas": {"about": "Of an ideal gas that is trapped at every collision, and then either leaves or takes this step, on 15 sites a nm².", "collisions_per_site_and_s_at_10_Pa": [4000.0, 3600.0, 3400.0], "log10_chance_per_collision": {"rev-vdW-DF2": [0.0, 0.0, 0.0], "r²SCAN+rVV10": [0.0, 0.0, 0.0], "optB88-vdW": [0.0, 0.0, 0.0], "RPBE": [0.0, 0.0, 0.0], "range": [0.0, 0.0, 0.0], "range_without_RPBE": [0.0, 0.0, 0.0]}}}, "in_rev-vdW-DF2": {"apart": {"AlI3*": "Al to 7 Mo; I to 1 Mo (×3)", "AlI2*": "Al to 7 Mo; I to 1 Mo (×2)", "I*": "I to 3 Mo"}, "along_the_path": {"before": {"eV_against_the_top_on_the_structures_mesh": -0.06, "parting_Al1–I4_Å": 2.92, "bonded": "Al to 7 Mo; I to 1 Mo (×3)"}, "top": {"eV_against_the_top_on_the_structures_mesh": 0.0, "parting_Al1–I4_Å": 3.67, "bonded": "Al to 7 Mo; I to 1 Mo (×3)"}, "after": {"eV_against_the_top_on_the_structures_mesh": -0.77, "parting_Al1–I4_Å": 4.91, "bonded": "Al to 7 Mo; I to 1 Mo (×2); I to 3 Mo"}}, "at_the_top": {"bonds_to_the_slab_Å": {"Al1–Mo(s)": [2.63, 2.77, 2.8, 2.82, 3.05, 3.08, 3.08], "I2–Mo(s)": [2.77], "I3–Mo(s)": [2.77], "I4–Mo(s)": [2.68]}, "own_bonds_Å": {"Al1–I2": 2.82, "Al1–I3": 2.84}, "bader_charge_e": -0.49, "bader_charges_e": {"Al1": 0.99, "I2": -0.53, "I3": -0.53, "I4": -0.43}, "work_function_eV": {"clean": 4.27, "with_it": 4.65}, "d_band_centre_of_the_bonded_atoms_when_clean_eV": -0.17, "largest_move_of_a_slab_atom_Å": 0.15, "wavenumbers_cm-1": "30i 17 22 27 31 66 110 115 128 181 224 277", "structure_Å": "Al1 0.00 0.00 1.05; I2 2.19 -0.12 2.82; I3 -1.63 -1.49 2.83; I4 -1.07 3.10 2.70; Mo(s) 0.02 -0.01 -1.59; Mo(s) -2.47 0.48 -0.68; Mo(s) 0.84 -2.40 -0.68; Mo(s) 1.67 1.91 -0.69; Mo(s) -0.85 2.47 0.11; Mo(s) 2.61 -0.51 0.11; Mo(s) -1.73 -2.00 0.12"}}, "doubts": ["Some of these results are doubtful; see the notes after them."], "notes_on_the_results": {"doubts": ["On PET-MAD the molecule broke as it landed in 106 of 112 tries, so it probably also has a faster way to split than this one."]}, "run_times": ["a search for a fragment's poses with the learned potential PET-MAD (88 atoms): 962 s on 16 vCPUs (Intel Xeon).", "a search for a step's saddles with the learned potential PET-MAD (88 atoms): 656 s on 16 vCPUs (AMD EPYC).", "rev-vdW-DF2 search for a saddle and its ends in our DFT code, with the learned potential PET-MAD choosing the steps (88 atoms): 732 s on 16 vCPUs (Intel Xeon).", "rev-vdW-DF2 relaxation of a slab in our DFT code (84 atoms): 71 s on 16 vCPUs (Intel Xeon).", "rev-vdW-DF2 single point on a slab in our DFT code, with a search for lower electronic states, 3 runs (84 to 88 atoms): 55 to 1,180 s each on 16 vCPUs (AMD EPYC, Intel Xeon).", "r²SCAN+rVV10 single point on a slab in our DFT code, with a search for lower electronic states, 2 runs (84 to 88 atoms): 183 to 340 s each on 16 vCPUs (AMD EPYC, Intel Xeon).", "optB88-vdW single point on a slab in our DFT code, with a search for lower electronic states, 2 runs (84 to 88 atoms): 81 to 166 s each on 16 vCPUs (Intel Xeon).", "RPBE single point on a slab in our DFT code, with a search for lower electronic states, 2 runs (84 to 88 atoms): 98 to 168 s each on 16 vCPUs (AMD EPYC, Intel Xeon).", "searches for saddles and their ends with a learned potential, and not DFT (88 atoms): 24 s on one shared H100.", "rev-vdW-DF2 force constants of an adsorbate by finite differences in our DFT code (88 atoms): 667 s on 16 vCPUs (AMD EPYC)."]}